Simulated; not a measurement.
{"subject": "A step of wet etching: the Si–H bond of SiH₂F–H, attacked in water by peracetic acid, as an oxidant, with 3 further water molecules", "context": "The molecule can be a dissolved product of etching. The etchant is met in mixtures of HF, H₂O₂ and acetic acid. Clusters and etchants are crossed systematically, so this needn't be a workable etch, and one step's rate isn't a film's etch rate.", "cluster_smiles": "F[SiH2:1][H:2]", "etchant_smiles": "[OH:3][O:4]C(C)=O", "numbered_atoms": "1 is the centre, 2 leaves it, and 3 or an atom like it attacks, and parts from 4. Protons on N, O, S and halogens are free to move, so the names are of the starting forms.", "total_charge": 0, "method": {"search": "A learned potential (OrbMol-v2), with a correction for the solvent that we fitted to DFT, searched at random for the complexes, intermediates and saddles, with protons passing directly or by way of the other molecules. It kept only paths on which the named etchant breaks the named bond, though a water may bind the centre too, and which leave the cluster's other bonds whole. So an attack by another of the molecules, on another bond or on a capping group may be faster. Most of that search ran on a quicker network that we taught to copy the potential, which then refined the lowest. All structures are closed shells, so no path by way of radicals, or of the solid's own electrons and holes, was searched.", "structures_and_vibrations": "B3LYP-D4 in PySCF, in a C-PCM continuum of water with SMD's radii (but at least 2 Å for metals), then converged the lowest candidates, followed each saddle downhill to both its ends by relaxations in short steps, and gave the vibrations, by differences of its forces. Its basis is def2-SVP on H to F, and def2-TZVP on heavier atoms without the main groups' f functions, with diffuse functions on N, chalcogens and halogens. Every structure, vibration and energy here is from DFT or beyond. ", "energies": "Final energies are single points by PySCF, in the def2-TZVPD basis with density fitting, in SMD's continuum of water at 25 °C, with SMD18's radii for Br and I and at least 2 Å for each metal. Elements past Kr have def2's scalar-relativistic core potentials, and there is no other relativity, no spin–orbit coupling and no counterpoise correction. The second continuum is C-PCM, with 1.2 times the van der Waals radii (1.32 Å for H, and at least 2.4 Å for metals) and no surface tensions. The values in a vacuum are on the same structures. There most ions with two or more negative charges don't bind their last electrons, which only the basis holds in. CCSD(T) is a composite estimate of its basis limit in a vacuum, with ωB97M-V's solvation energy added: Hartree–Fock in quadruple zeta, MP2's correlation extrapolated from triple and quadruple zeta (both by PySCF), and Psi4's DLPNO-CCSD(T) less its local MP2 in triple zeta, with its normal cut-offs, but for a tight one on pairs and looser ones on triples. The bases are jun-cc-pV(n+d)Z for H, B to F and Al to Cl, cc-pwCVnZ for the d block, and aug-cc-pwCVnZ less its highest diffuse shell for the heavier p block, with core potentials from Cu on. The d block's outer cores and the heavier p block's d shells are correlated, and other cores are frozen. On 14 small reactions of ours, the local approximation was 0.014 eV (0.6% of their mean size) from canonical CCSD(T) on average, and at most 0.04 eV (3%), and bound every complex a little too weakly.", "charges_and_bond_orders": "Charges, Wiberg's bond orders (both in intrinsic atomic orbitals) and frontier levels are ωB97M-V's in SMD. Atoms are numbered by their lines in that point's own structure, and angles are in degrees.", "free_energies": "A free energy adds to each method's energy the zero-point and thermal terms of a rigid rotor and harmonic oscillator, with Grimme's free-rotor entropy for soft modes, at 1 mol/L. Each state is the lowest arrangement that was found for it, with no symmetry number or entropy of conformers, so values are for one bond. Changes of conformer and of hydrogen bonds, the moves of protons away from an intermediate's centre or within the reactants' and products' complexes, and a metal's uptake of water are all taken to be fast.", "barriers_and_rates": "The barrier is the largest rise in free energy along the path, from the separate reactants, their complex, or any intermediate that is reached before that rise's top. B3LYP-D4, with estimated thermal terms, judges which minima off the path are so reached. But where such a minimum seemed deep enough to raise the barrier, and its way in lay within about 30 kJ/mol of that top, ωB97M-V at 25 °C settles it for all methods. Every method's barrier is along the path that is lowest by ωB97M-V, which needn't be its own lowest. Rates are Eyring's, with no tunnelling or recrossing. The continuum is that of pure water at 25 °C at every temperature, which is a rough stand-in for a hot or concentrated bath, and its own entropy is counted in the energy. Bringing molecules together costs a gas's entropy here, so a barrier from the separate reactants probably grows too fast with temperature, by roughly 15 kJ/mol in 100 K, and these rates give no reliable activation energy."}, "known_errors": "These calculations missed their check against measurements, in every method. On 31 measured rates of molecules in water, ωB97M-V's barriers are 13 kJ/mol (17%) off on average, which is over a hundredfold in rate. It orders 49 of 53 clearly different pairs of molecules' rates rightly, but its differences are about as far off as the measured ones are large. Against 19 etch rates of Si, Ge and their compounds, each taken as one site's barrier, it's 27 kJ/mol (30%) off, and orders only 16 of 21 clear pairs rightly, so it doesn't predict selectivities. Its 22 activation energies are 30 kJ/mol (51%) too low on average. No molecule tested an oxidation, fluoride's attack on Si, or any bond of Si or Ge but Si–O, and nothing tested HfO₂, ZrO₂, a low-k film or any III–V compound but AlN. For Si–Si and Si–H bonds, ωB97M-V's barriers are 4 kJ/mol (5%) off on average against five etch rates of silicon, in baths with no oxidant. In our oxidations by peroxides, ωB97M-V is on average 14 kJ/mol (about 12% of the barrier) above CCSD(T) at 100 highest saddles whose O–O is over 1.7 Å, by up to 49, but on average level with it at 292 shorter ones. So a barrier with a long O–O is probably too high, and its choice between two mechanisms with unlike O–O lengths is unreliable. The products' complex is the lowest oxidised form that was found, which may lie further steps beyond the last saddle. In our own tests, three new searches in place of the one, with an earlier and less thorough way of following them up, moved 102 barriers by 4 kJ/mol (6%) on average, 13 of them by over 10, and by at most 26. Converging and vibrating the structures again in a triple-zeta basis on every atom moved 21 smaller cases' barriers by 1.2 kJ/mol (1.4%) on average, and by at most 4. The forces leave out the grid's response. Adding it, on a finer grid, moved 34 structures' free energies by 0.3 kJ/mol on average (0.4% of a typical barrier), and by at most 3.", "separate_reactants": {"about": "The zero of every level is the cluster alone at 1 mol/L, and the etchant together with its waters at 1 mol/L, each in the continuum.", "cluster": {"centre": "Si2", "centre's_charge": 1.12, "centre's_neighbours": [{"atoms": "Si2–H3", "group": "H, which leaves", "length_ang": 1.477, "bond_order": 0.92, "charge": -0.17}, {"atoms": "Si2–F1", "group": "F", "length_ang": 1.632, "bond_order": 0.61, "charge": -0.6, "hydrogen_bonds_accepted": 0, "angle_from_the_leaving_atom": 107}, {"atoms": "Si2–H4", "group": "H", "length_ang": 1.477, "bond_order": 0.92, "charge": -0.17, "angle_from_the_leaving_atom": 112}, {"atoms": "Si2–H5", "group": "H", "length_ang": 1.477, "bond_order": 0.92, "charge": -0.17, "angle_from_the_leaving_atom": 112}], "highest_filled_eV": -11.943, "lowest_empty_eV": 1.063}, "etchant_with_its_waters": {"molecules": "C₂H₄O₃ + 3 H₂O", "highest_filled_eV": -11.032}}, "mechanism": "oxidation in several steps", "lowest_path_found": [{"point": "the reactants' complex", "molecules": "C₂H₄O₃ + SiH₃F + 3 H₂O", "free_energy_at_25_C_kJ_per_mol": {"ωB97M-V": 20.5, "PBE0-D3(BJ)": 21.3, "r²SCAN-D4": 21.7, "LC-ωPBE-D3(BJ)": 21.3, "CCSD(T)": 25.3, "ωB97M-V in C-PCM": 23.3}, "energy_without_thermal_terms_by_ωB97M-V_kJ_per_mol": -27.9, "centre": "Si2", "centre's_charge": 1.07, "centre's_neighbours": [{"atoms": "Si2–H3", "group": "H, which leaves", "length_ang": 1.475, "bond_order": 0.92, "charge": -0.18}, {"atoms": "Si2–F1", "group": "F", "length_ang": 1.66, "bond_order": 0.55, "charge": -0.63, "hydrogen_bonds_accepted": 0, "angle_from_the_leaving_atom": 102}, {"atoms": "Si2–H12", "group": "H", "length_ang": 1.473, "bond_order": 0.92, "charge": -0.18, "angle_from_the_leaving_atom": 115}, {"atoms": "Si2–H13", "group": "H", "length_ang": 1.473, "bond_order": 0.92, "charge": -0.18, "angle_from_the_leaving_atom": 115}]}, {"point": "saddle 1", "what": "Between the two ends of its descents, Si2–O4 forms and H20 moves from O4 to O10.", "unstable_mode_per_cm": "444i", "that_mode_mostly_changes": ["O4–H20", "O10–H20"], "free_energy_at_25_C_kJ_per_mol": {"ωB97M-V": 38.2, "PBE0-D3(BJ)": 34.5, "r²SCAN-D4": 28.6, "LC-ωPBE-D3(BJ)": 36.2, "CCSD(T)": 46.2, "ωB97M-V in C-PCM": 47.3}, "energy_without_thermal_terms_by_ωB97M-V_kJ_per_mol": -4.7, "centre": "Si2", "centre's_charge": 1.06, "centre's_neighbours": [{"atoms": "Si2–H3", "group": "H, which leaves", "length_ang": 1.479, "bond_order": 0.9, "charge": -0.19}, {"atoms": "Si2–F1", "group": "F", "length_ang": 1.686, "bond_order": 0.51, "charge": -0.65, "hydrogen_bonds_accepted": 0, "angle_from_the_leaving_atom": 98}, {"atoms": "Si2–O4", "group": "O(O)", "length_ang": 2.163, "bond_order": 0.26, "charge": -0.41, "hydrogen_bonds_accepted": 2, "angle_from_the_leaving_atom": 77}, {"atoms": "Si2–H12", "group": "H", "length_ang": 1.476, "bond_order": 0.91, "charge": -0.19, "angle_from_the_leaving_atom": 119}, {"atoms": "Si2–H13", "group": "H", "length_ang": 1.476, "bond_order": 0.91, "charge": -0.19, "angle_from_the_leaving_atom": 118}], "other_changing_bonds": [{"atoms": "O4–H20", "length_ang": 1.236, "bond_order": 0.4}, {"atoms": "O10–H20", "length_ang": 1.184, "bond_order": 0.44}]}, {"point": "intermediate 1", "what": "an adduct", "molecules": "SiC₂H₆O₃F⁻ + H₃O⁺ + 2 H₂O", "free_energy_at_25_C_kJ_per_mol": {"ωB97M-V": 37.5, "PBE0-D3(BJ)": 31.9, "r²SCAN-D4": 26.6, "LC-ωPBE-D3(BJ)": 34.8, "CCSD(T)": 47.0, "ωB97M-V in C-PCM": 44.3}, "energy_without_thermal_terms_by_ωB97M-V_kJ_per_mol": -10.4, "centre": "Si2", "centre's_charge": 1.07, "centre's_neighbours": [{"atoms": "Si2–H3", "group": "H, which leaves", "length_ang": 1.486, "bond_order": 0.88, "charge": -0.21}, {"atoms": "Si2–F1", "group": "F", "length_ang": 1.715, "bond_order": 0.47, "charge": -0.67, "hydrogen_bonds_accepted": 0, "angle_from_the_leaving_atom": 95}, {"atoms": "Si2–O4", "group": "O(O)", "length_ang": 1.983, "bond_order": 0.36, "charge": -0.47, "hydrogen_bonds_accepted": 1, "angle_from_the_leaving_atom": 80}, {"atoms": "Si2–H12", "group": "H", "length_ang": 1.482, "bond_order": 0.9, "charge": -0.21, "angle_from_the_leaving_atom": 121}, {"atoms": "Si2–H13", "group": "H", "length_ang": 1.483, "bond_order": 0.9, "charge": -0.21, "angle_from_the_leaving_atom": 120}]}, {"point": "saddle 2", "what": "Between the two ends of its descents, H3–O4 forms, Si2–H3 breaks, O4–O5 breaks and H20 moves from O10 to O8.", "unstable_mode_per_cm": "564i", "that_mode_mostly_changes": ["H3–O4", "O4–O5"], "free_energy_at_25_C_kJ_per_mol": {"ωB97M-V": 88.8, "PBE0-D3(BJ)": 71.5, "r²SCAN-D4": 40.6, "LC-ωPBE-D3(BJ)": 102.5, "CCSD(T)": 90.4, "ωB97M-V in C-PCM": 97.8}, "energy_without_thermal_terms_by_ωB97M-V_kJ_per_mol": 44.1, "centre": "Si2", "centre's_charge": 1.15, "centre's_neighbours": [{"atoms": "Si2–H3", "group": "H, which leaves", "length_ang": 1.583, "bond_order": 0.62, "charge": -0.2}, {"atoms": "Si2–F1", "group": "F", "length_ang": 1.717, "bond_order": 0.45, "charge": -0.62, "hydrogen_bonds_accepted": 1, "angle_from_the_leaving_atom": 162}, {"atoms": "Si2–O4", "group": "O(O)", "length_ang": 1.72, "bond_order": 0.63, "charge": -0.54, "hydrogen_bonds_accepted": 0, "angle_from_the_leaving_atom": 66}, {"atoms": "Si2–H12", "group": "H", "length_ang": 1.488, "bond_order": 0.87, "charge": -0.22, "angle_from_the_leaving_atom": 96}, {"atoms": "Si2–H13", "group": "H", "length_ang": 1.489, "bond_order": 0.86, "charge": -0.22, "angle_from_the_leaving_atom": 95}], "other_changing_bonds": [{"atoms": "H3–O4", "length_ang": 1.815, "bond_order": 0.17}, {"atoms": "O4–O5", "length_ang": 1.636, "bond_order": 0.73}, {"atoms": "O8–H20", "length_ang": 1.556, "bond_order": 0.17}, {"atoms": "O10–H20", "length_ang": 1.024, "bond_order": 0.65}]}, {"point": "the products' complex", "molecules": "C₂H₄O₂ + SiH₃OF + 3 H₂O", "free_energy_at_25_C_kJ_per_mol": {"ωB97M-V": -427.3, "PBE0-D3(BJ)": -424.9, "r²SCAN-D4": -423.7, "LC-ωPBE-D3(BJ)": -428.0, "CCSD(T)": -433.9, "ωB97M-V in C-PCM": -423.2}, "energy_without_thermal_terms_by_ωB97M-V_kJ_per_mol": -486.1, "centre": "Si2", "centre's_charge": 1.45, "centre's_neighbours": [{"atoms": "Si2–H3", "group": "H(O), which leaves", "length_ang": 3.059, "bond_order": 0, "charge": 0.39}, {"atoms": "Si2–F1", "group": "F", "length_ang": 1.627, "bond_order": 0.6, "charge": -0.6, "hydrogen_bonds_accepted": 0}, {"atoms": "Si2–O11", "group": "OH", "length_ang": 1.629, "bond_order": 0.81, "charge": -0.91, "hydrogen_bonds_accepted": 0}, {"atoms": "Si2–H12", "group": "H", "length_ang": 1.476, "bond_order": 0.88, "charge": -0.2}, {"atoms": "Si2–H13", "group": "H", "length_ang": 1.472, "bond_order": 0.89, "charge": -0.19}]}], "barrier": {"at_25_C_kJ_per_mol": {"ωB97M-V": 88.8, "PBE0-D3(BJ)": 71.5, "r²SCAN-D4": 40.6, "LC-ωPBE-D3(BJ)": 102.5, "CCSD(T)": 90.4, "ωB97M-V in C-PCM": 97.8}, "range_over_the_methods_kJ_per_mol": 61.9, "that_range_as_percent_of_ωB97M-V's_barrier": 70, "by_ωB97M-V_it_runs": "from the separate reactants to saddle 2", "its_parts_by_ωB97M-V_kJ_per_mol": {"energy_in_a_vacuum": 81.6, "the_continuum": -37.4, "zero_point_energy": 0.3, "thermal_enthalpy": -0.7, "minus_T_times_entropy": 45.0}, "the_same_rise_by_the_structures'_B3LYP-D4_kJ_per_mol": 72.6}, "rates": [{"celsius": 25, "barrier_by_ωB97M-V_kJ_per_mol": 88.8, "log10_of_the_rate_per_second_with_1_mol_per_L_of_etchant": {"ωB97M-V": -2.8, "PBE0-D3(BJ)": 0.3, "r²SCAN-D4": 5.7, "LC-ωPBE-D3(BJ)": -5.2, "CCSD(T)": -3.1, "ωB97M-V in C-PCM": -4.3}, "log10_of_the_dilute_rate_constant_from_the_separate_reactants_by_ωB97M-V_L_per_mol_s": -2.8}, {"celsius": 80, "barrier_by_ωB97M-V_kJ_per_mol": 97.5, "log10_of_the_rate_per_second_with_1_mol_per_L_of_etchant": {"ωB97M-V": -1.5, "PBE0-D3(BJ)": 1.0, "r²SCAN-D4": 5.6, "LC-ωPBE-D3(BJ)": -3.6, "CCSD(T)": -1.8, "ωB97M-V in C-PCM": -2.9}}], "other_minima": [{"point": "intermediate 2", "what": "an adduct", "molecules": "C₂H₄O₃ + SiH₅OF + 2 H₂O", "free_energy_at_25_C_kJ_per_mol": {"ωB97M-V": 20.9, "PBE0-D3(BJ)": 21.2, "r²SCAN-D4": 22.5, "LC-ωPBE-D3(BJ)": 21.0, "CCSD(T)": 26.0, "ωB97M-V in C-PCM": 27.0}, "energy_without_thermal_terms_by_ωB97M-V_kJ_per_mol": -28.8, "centre": "Si2", "centre's_charge": 1.07, "centre's_neighbours": [{"atoms": "Si2–H3", "group": "H, which leaves", "length_ang": 1.471, "bond_order": 0.92, "charge": -0.18}, {"atoms": "Si2–F1", "group": "F", "length_ang": 1.664, "bond_order": 0.54, "charge": -0.63, "hydrogen_bonds_accepted": 0, "angle_from_the_leaving_atom": 102}, {"atoms": "Si2–O10", "group": "OH₂", "length_ang": 2.446, "bond_order": 0.17, "charge": -0.72, "hydrogen_bonds_accepted": 1, "angle_from_the_leaving_atom": 78}, {"atoms": "Si2–H12", "group": "H", "length_ang": 1.475, "bond_order": 0.92, "charge": -0.18, "angle_from_the_leaving_atom": 116}, {"atoms": "Si2–H13", "group": "H", "length_ang": 1.474, "bond_order": 0.92, "charge": -0.18, "angle_from_the_leaving_atom": 116}]}], "net_reaction": {"about": "That bond's reaction with the neutral reagent, between separate molecules in the continuum with no explicit water, each at 1 mol/L but for water, which is pure. The path's own products may differ from these, as by taking up water. Against eight measured equilibria, ωB97M-V's net reactions are 28 kJ/mol (109%) too favourable for the four in which HF replaces a borate's OH, and 6 (47%) off on average for the rest.", "smiles": "CC(=O)OO + F[SiH3] >> CC(=O)O + O[SiH2]F", "free_energy_at_25_C_kJ_per_mol": {"ωB97M-V": -446.5, "PBE0-D3(BJ)": -438.0, "r²SCAN-D4": -434.2, "LC-ωPBE-D3(BJ)": -447.7, "CCSD(T)": -455.7, "ωB97M-V in C-PCM": -442.3}, "energy_without_thermal_terms_by_ωB97M-V_kJ_per_mol": -455.3}, "other_saddles_or_held_points": {"about": "These are the structures' own B3LYP-D4 energies, with no thermal terms, above the reactants' complex. None is on the paths above.", "list": [{"between": ["intermediate 1", "an adduct"], "is_a_saddle": true, "energy_kJ_per_mol": 12.0, "changing_bonds_ang": ["Si–O 2.04", "O–H 1.28", "O–H 1.14"]}, {"between": ["the reactants' complex", "intermediate 2"], "is_a_saddle": false, "energy_kJ_per_mol": 13.5, "changing_bonds_ang": ["Si–O 3.37"]}, {"between": ["intermediate 1", "an adduct"], "is_a_saddle": true, "energy_kJ_per_mol": 76.2, "changing_bonds_ang": ["Si–O 2.36", "O–H 1.40", "O–H 1.08"]}, {"between": ["the reactants' complex", "an adduct"], "is_a_saddle": true, "energy_kJ_per_mol": 76.6, "changing_bonds_ang": ["Si–O 2.12", "Si–O 2.11", "O–H 1.22", "O–H 1.20"]}]}, "starts_in_the_search": 7758, "series": ["Si–H, with H or F on the centre, in which what changes is the number of F groups on the centre", "SiH₂F–H with each etchant"], "structures_ang": {"the separate cluster": ["F 0.421 0.826 1.262", "Si -0.018 -0.035 -0.053", "H 1.134 -0.027 -0.979", "H -0.341 -1.401 0.409", "H -1.196 0.637 -0.639"], "the reactants' complex": ["F -3.745 0.984 -0.278", "Si -2.132 1.374 -0.317", "H -2.115 2.707 0.314", "O 1.529 -0.229 -1.377", "O 0.385 -1.032 -1.678", "C 0.081 -1.921 -0.706", "C -1.112 -2.738 -1.099", "O 0.695 -2.018 0.336", "O 0.308 1.885 -0.389", "O 1.283 1.910 2.085", "O 2.517 -0.511 1.831", "H -1.840 1.355 -1.761", "H -1.527 0.292 0.478", "H 1.950 -1.002 1.196", "H -1.418 -2.551 -2.135", "H -0.871 -3.801 -0.956", "H -1.937 -2.478 -0.417", "H 0.587 1.820 2.755", "H 0.655 1.975 0.546", "H 1.739 1.029 2.064", "H 1.099 0.616 -1.028", "H 0.510 2.723 -0.834", "H 3.361 -0.389 1.369"], "saddle 1": ["F 1.587 -1.719 -3.752", "Si 0.968 -1.045 -2.336", "H 0.596 -2.301 -1.648", "O 0.177 -0.333 -0.453", "O 0.139 1.093 -0.342", "C -1.051 1.643 -0.696", "C -0.968 3.139 -0.640", "O -2.019 0.988 -1.013", "O -0.042 -1.648 3.123", "O -1.480 -1.342 0.990", "O 2.065 -0.840 1.596", "H -0.098 -0.219 -2.935", "H 2.180 -0.333 -1.885", "H 1.509 -0.680 0.803", "H -1.855 3.522 -0.116", "H -0.051 3.485 -0.147", "H -0.990 3.515 -1.675", "H -1.010 -1.448 1.888", "H -0.200 -1.002 3.829", "H -0.709 -0.817 0.260", "H -2.238 -0.748 1.122", "H 0.807 -1.367 2.692", "H 2.683 -1.540 1.334"], "intermediate 1": ["F 1.600 -2.031 -3.588", "Si 1.144 -1.093 -2.226", "H 1.070 -2.253 -1.302", "O 0.579 -0.182 -0.558", "O 0.495 1.237 -0.743", "C -0.731 1.730 -0.487", "C -0.768 3.213 -0.703", "O -1.671 1.050 -0.122", "O -0.114 -1.803 2.823", "O -1.929 -1.548 0.869", "O 1.677 -0.514 1.622", "H -0.079 -0.536 -2.851", "H 2.356 -0.238 -2.238", "H 1.239 -0.363 0.645", "H -1.010 3.694 0.258", "H 0.185 3.600 -1.083", "H -1.579 3.440 -1.411", "H -0.860 -1.725 2.163", "H -0.423 -1.356 3.627", "H -1.769 -0.663 0.468", "H -2.860 -1.538 1.137", "H 0.974 -1.060 2.180", "H 2.476 -1.060 1.520"], "saddle 2": ["F -1.219 0.887 -1.752", "Si -1.262 2.481 -1.114", "H -1.117 3.708 -0.125", "O -0.538 2.068 0.391", "O -0.044 0.522 0.595", "C -0.794 -0.166 1.418", "C -1.950 0.478 2.117", "O -0.500 -1.363 1.581", "O 0.659 -1.010 -2.255", "O 1.157 -2.344 -0.134", "O 3.572 -1.818 0.630", "H -0.450 3.072 -2.212", "H -2.737 2.608 -1.278", "H 0.957 -1.826 -1.004", "H -1.615 1.374 2.658", "H -2.693 0.802 1.374", "H -2.404 -0.243 2.807", "H 0.286 -1.547 -2.971", "H -0.014 -0.319 -2.065", "H 0.530 -1.964 0.581", "H 2.114 -2.131 0.147", "H 3.827 -0.902 0.430", "H 4.236 -2.366 0.179"], "the products' complex": ["F -0.082 -1.463 -2.331", "Si 1.329 -0.737 -2.692", "H -0.173 1.513 -1.264", "O -0.896 1.824 -0.683", "O -2.042 -0.279 0.292", "C -1.374 -1.136 1.034", "C -2.190 -2.317 1.475", "O -0.188 -0.994 1.335", "O 1.885 0.635 0.733", "O 0.683 3.076 1.216", "O 1.450 0.660 -1.863", "H 2.380 -1.703 -2.318", "H 1.271 -0.420 -4.129", "H -1.495 0.524 -0.032", "H -3.111 -1.970 1.968", "H -2.492 -2.894 0.586", "H -1.613 -2.955 2.153", "H 1.127 0.047 0.986", "H 2.682 0.231 1.110", "H -0.431 2.350 0.012", "H 1.243 2.266 1.199", "H 1.728 0.639 -0.898", "H 0.308 3.103 2.109"], "intermediate 2": ["F 3.129 2.008 0.701", "Si 1.823 1.119 1.225", "H 1.508 0.317 0.033", "O -0.313 -2.559 -1.739", "O 0.117 -1.254 -2.134", "C -0.781 -0.283 -1.852", "C -0.304 1.046 -2.349", "O -1.829 -0.498 -1.276", "O -2.321 0.957 1.056", "O -0.076 -0.222 1.983", "O 0.400 -2.637 0.771", "H 2.400 0.385 2.366", "H 0.859 2.183 1.562", "H -0.020 -2.600 -0.766", "H -0.409 1.778 -1.536", "H 0.734 1.008 -2.699", "H -0.964 1.354 -3.176", "H -2.289 0.587 0.149", "H -2.188 1.911 0.944", "H -0.120 -0.275 2.951", "H -0.925 0.217 1.699", "H 0.211 -1.776 1.223", "H 1.357 -2.765 0.860"]}, "run_times": ["search by a learned potential (OrbMol-v2) plus a model of solvation, 2 runs (18 to 23 atoms): 634 to 910 s each on 16 vCPUs (AMD EPYC).", "convergence of saddles, with the descents to their ends, by B3LYP-D4 in C-PCM water, in PySCF, 10 runs (23 atoms): 54 to 1,278 s each on 8 vCPUs (AMD EPYC, Intel Xeon).", "relaxation of the lowest candidates by B3LYP-D4 in C-PCM water, in PySCF, 4 runs (23 atoms): 307 to 629 s each on 8 vCPUs (AMD EPYC, Intel Xeon).", "vibrations by B3LYP-D4 in C-PCM water, in PySCF, 7 runs (18 to 23 atoms): 214 to 566 s each on 16 vCPUs (AMD EPYC, Intel Xeon).", "def2-TZVPD single points in PySCF, in four functionals in SMD water, and in ωB97M-V also in C-PCM and a vacuum, 13 runs (5 to 23 atoms): 24 to 652 s each on 4 vCPUs (AMD EPYC, Intel Xeon).", "search by a learned potential (OrbMol-v2) plus a model of solvation, 4 runs (5 to 9 atoms): 15 to 279 s each on 4 vCPUs (AMD EPYC).", "relaxation of the lowest candidates by B3LYP-D4 in C-PCM water, in PySCF, 5 runs (5 to 18 atoms): 16 to 246 s each on 4 vCPUs (AMD EPYC, Intel Xeon).", "vibrations by B3LYP-D4 in C-PCM water, in PySCF, 4 runs (5 to 9 atoms): 17 to 58 s each on 4 vCPUs (AMD EPYC)."]}